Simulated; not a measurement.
{"formula": "La2Co2SiC", "space_group": "Immm", "property": "magnetic ordering temperature, exchange couplings and magnons", "method": {"name": "r²SCAN linear response, with a classical Monte Carlo", "program": "The DFT code and UppASD 6.0.2"}, "notes": ["The spins are turned slightly, with all the electrons free to relax, and the energy is mapped on E = −Σ J e·e over pairs of unit vectors, so a positive J favours parallel spins.", "The Curie–Weiss temperature is much rougher than an ordering temperature, and can have the wrong sign where couplings compete.", "A coupling's neighbours are the number of such pairs that an atom of its first site has, on average.", "The remaining notes are on the crystal's structure and ground state.", "r²SCAN puts the magnetic metals Cr, Fe and Co too low in energy beside many of their compounds, so one that has been made can seem unstable, most of all where that element is among its competing phases.", "r²SCAN can give a metal moments that are too large, or that the real one lacks, and can choose the wrong order."], "caution": "Some of these results are doubtful; see the notes after them.", "values": {"neel_temperature_K": 73, "mean_field_temperature_K": 161, "curie_weiss_temperature_K": 15, "model_keeps_the_order": true, "magnon_bandwidth_meV": 205, "fastest_magnon_speed_km_per_s": null, "mean_spins_with_what_they_induce_μB": {"Co": 0.66}, "chief_couplings": [{"pair": "Co–Co", "distance_Å": 2.43, "neighbours": 1, "spins": "parallel", "J_meV": 19.7}, {"pair": "Co–Co", "distance_Å": 3.54, "neighbours": 1, "spins": "opposed", "J_meV": -13.2}, {"pair": "Co–Co", "distance_Å": 4.02, "neighbours": 2, "spins": "opposed", "J_meV": -5.4}, {"pair": "Co–Co", "distance_Å": 4.7, "neighbours": 2, "spins": "opposed", "J_meV": 5.8}, {"pair": "Co–Co", "distance_Å": 5.84, "neighbours": 4, "spins": "opposed", "J_meV": -0.9}, {"pair": "Co–Co", "distance_Å": 5.84, "neighbours": 4, "spins": "parallel", "J_meV": -0.4}, {"pair": "Co–Co", "distance_Å": 7.2, "neighbours": 4, "spins": "parallel", "J_meV": 3.0}, {"pair": "Co–Co", "distance_Å": 8.4, "neighbours": 2, "spins": "parallel", "J_meV": -2.0}, {"pair": "Co–Co", "distance_Å": 8.4, "neighbours": 1, "spins": "opposed", "J_meV": -0.4}]}, "structure": {"cell": {"a": 4.019, "b": 5.975, "c": 9.189}, "sites": [["La", "4i", 0, 0, 0.3102], ["Co", "4g", 0, 0.2035, 0], ["Si", "2b", 0, 0.5, 0.5], ["C", "2d", 0.5, 0, 0.5]], "relaxed_in": "r²SCAN", "starting_structure": "a guess, made by putting other elements into another crystal's structure, and relaxing or resizing it with learned potentials"}, "ground_state": {"method": "r²SCAN", "program": "dft", "energy_above_hull_meV_per_atom": 6, "magnetic_order": "antiferromagnetic"}, "notes_on_the_results": {"notes": ["In this calculation it is a metal.", "All of one atom's couplings add up to: Co +42.2 meV. In such a sum each counts as positive where it favours this order. The model fades them out between 12 and 24 Å, and each sum is of the faded ones, though the chief couplings are given whole. In the model, parallel spins lie 19 meV per spin above this order, with the structure held.", "In the model this order is stable against every small turn, so no spiral, canting or other order lies lower.", "In one direction its order has next to no stiffness, since its layers or chains are hardly coupled or since couplings cancel, and a lone layer or chain of such spins never quite orders. So the Monte Carlo's figure is only an estimate: the temperature at which the order spreads across the finite sample that was simulated, or across one of its layers. Whether and where the real crystal orders would depend on its anisotropy and on quantum fluctuations, which are left out. Couplings that oppose this order cancel 44% of those that favour it. The Monte Carlo's figure is sensitive to errors in that share.", "The magnons are from linear spin-wave theory without anisotropy. The long waves' speed in the slowest direction couldn't be settled. The higher magnons would be broadened by the electrons' spin flips. The model holds these small moments at a fixed size, so its magnons may be far off.", "The response is on a k-mesh of 486 points, with a smearing of 0.1 eV.", "Moments this small change their size as they turn, which the model leaves out, so the temperatures may be wrong by a factor of two or more.", "A metal's distant couplings converge slowly. In our test on 142 metals of up to 16 atoms, by the force theorem, a k-mesh 1.5 times as fine, with the couplings faded out by 36 Å, changed the mean-field temperature by a median 1%. It changed those stiffnesses and magnon speeds that we would give as values by a median 3%, and one in ten by over 14%, and it reversed the order's stability against small turns in 9 of the metals.", "The state that began with all its spins parallel has moments of quite other sizes, and lies 9.0 meV per spin above this order in r²SCAN, which is far less than in the model. The long magnons' speed rests on that energy, so the model's, 57 km/s, isn't given as a value."]}, "run_times": {"this_property": ["r²SCAN single point (12 atoms, 84 k-points, spin-polarised, light settings): 16 s on 4 vCPUs (AMD EPYC).", "r²SCAN single point with exchange couplings (12 atoms, 486 k-points, spin-polarised): 15 min on 16 vCPUs (Intel Xeon).", "UppASD, classical Heisenberg Monte Carlo temperature scan with the model's ground state and spin waves (4 spins and 2,132 couplings per cell, supercells of some thousands of spins): 7.8 min on 2 vCPUs (AMD EPYC).", "Together these used 4.2 vCPU-hours."]}}